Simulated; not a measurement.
{"formula": "Cu2GeO3", "space_group": "Imm2", "property": "phonon spectrum", "method": {"name": "harmonic phonons by finite displacements in r²SCAN", "program": "Our DFT code for the forces and phonopy 4.13 for the dynamical matrices, with our own scripts for the force constants, their interpolation and the sums", "known_error": "In our tests of r²SCAN, 11 of 136 crystals with a measured structure had an imaginary mode, and in 7 crystals whose lowest mode was at 20i to 73i cm⁻¹, VASP's lay within 9 cm⁻¹ of it. Those tests had phonopy's usual interpolation, and not this one, which hasn't been tested against measurement. It's least sure for the softest sound waves, which it can make too stiff or too soft, above all in layers, chains or molecules."}, "notes": ["The force constants are from frozen waves at 12 distinct wavevectors, on a superlattice that is at least 10 Å across.", "The electrons are smeared by 0.15 eV, which weakens any anomaly that comes from the Fermi surface.", "The zone's boundary is listed only where a wave doubles the cell.", "In a metal an imaginary mode can depend on the functional: in our test on a compound without moments, one of about 70i cm⁻¹ in r²SCAN was a real 75 in PBEsol.", "The k-points can move a metal's low modes far: in our tests a denser mesh raised one by half in one metal, and made a large imaginary one real in another.", "A negative frequency is an imaginary one.", "Wavevectors q are in the reciprocal axes of the conventional cell. After ≡ comes the shortest equivalent one.", "The remaining notes are on the crystal's structure and ground state.", "r²SCAN binds monovalent Cu in oxides too weakly against divalent Cu and the metal, by about 0.1 eV for each Cu atom in our test against measurement. So it makes Cu₂O unstable against CuO and Cu, though the real one is stable.", "r²SCAN puts Cu's and Ag's filled d levels too high, so such a compound's gap is typically 0.8 to 1.5 eV too narrow, and can close."], "caution": "Some of these results are doubtful; see the notes after them.", "values": {"has_imaginary_modes": true, "most_imaginary_frequency_cm-1": -100, "most_imaginary_at": "Γ", "highest_frequency_cm-1": 746, "optical_frequencies_at_gamma_cm-1": [-100, -18, 86, 103, 179, 198, 217, 289, 323, 378, 440, 552, 670, 712, 724], "frequencies_at_zone_boundary_cm-1": {"q = (0, 0, 1) ≡ (0, 1, 0)": [-82, -16, 28, 80, 81, 106, 135, 157, 166, 203, 301, 329, 413, 439, 552, 669, 722, 746], "q = (0, 1/2, 1/2)": [-56, -50, 51, 77, 83, 87, 102, 176, 190, 236, 262, 312, 393, 429, 583, 670, 721, 724], "q = (1/2, 1/2, 0)": [-47, -5, 81, 82, 108, 133, 169, 217, 236, 270, 369, 402, 433, 442, 562, 678, 696, 734], "q = (1/2, 0, 1/2)": [-41, -24, 79, 84, 105, 133, 180, 222, 246, 264, 368, 415, 416, 435, 560, 676, 694, 728]}, "dispersion_cm-1": {"(ζ, 0, 0)": {"ζ = 0": [-100, -18, 0, 0, 0, 86, 103, 179, 198, 217, 289, 323, 378, 440, 552, 670, 712, 724], "ζ = 1/4*": [-34, -31, 59, 68, 96, 119, 146, 175, 207, 292, 358, 370, 384, 437, 544, 692, 704, 735], "ζ = 1/2": [-47, 8, 77, 83, 104, 140, 170, 212, 237, 271, 366, 410, 423, 446, 562, 678, 696, 734], "ζ = 3/4*": [-57, -32, 61, 79, 118, 124, 162, 172, 227, 256, 353, 393, 396, 425, 542, 683, 721, 733], "ζ = 1": [-82, -16, 28, 80, 81, 106, 135, 157, 166, 203, 301, 329, 413, 439, 552, 669, 722, 746]}, "(0, ζ, 0)": {"ζ = 0": [-100, -18, 0, 0, 0, 86, 103, 179, 198, 217, 289, 323, 378, 440, 552, 670, 712, 724], "ζ = 1/4*": [-97, -18, 15, 19, 38, 86, 109, 174, 202, 210, 291, 330, 386, 440, 552, 669, 721, 724], "ζ = 1/2": [-90, -17, 25, 42, 66, 88, 126, 164, 192, 207, 296, 334, 402, 440, 552, 669, 723, 737], "ζ = 3/4*": [-84, -16, 28, 67, 78, 97, 138, 160, 170, 206, 300, 332, 412, 440, 552, 669, 722, 745], "ζ = 1": [-82, -16, 28, 80, 81, 106, 135, 157, 166, 203, 301, 329, 413, 439, 552, 669, 722, 746]}, "(0, 0, ζ)": {"ζ = 0": [-100, -18, 0, 0, 0, 86, 103, 179, 198, 217, 289, 323, 378, 440, 552, 670, 712, 724], "ζ = 1/4*": [-74, -30, 35, 47, 60, 90, 103, 181, 183, 233, 274, 322, 384, 437, 567, 671, 717, 724], "ζ = 1/2": [-56, -51, 47, 77, 82, 88, 103, 172, 195, 236, 262, 311, 393, 429, 583, 670, 721, 724], "ζ = 3/4*": [-70, -34, 41, 79, 82, 106, 106, 176, 188, 203, 291, 319, 406, 432, 569, 670, 723, 735], "ζ = 1": [-82, -16, 28, 80, 81, 106, 135, 157, 166, 203, 301, 329, 413, 439, 552, 669, 722, 746]}}, "density_of_states": {"bin_width_cm-1": 40, "percent_of_modes": [1, 8, 11, 6, 8, 4, 6, 3, 3, 7, 9, 0, 0, 4, 2, 0, 3, 7, 7], "percent_imaginary": 10.7}, "mean_frequency_cm-1": null, "zero_point_energy_meV_per_atom": null, "vibrational_entropy_J_per_K_mol_atoms": null, "isochoric_heat_capacity_J_per_K_mol_atoms": null}, "structure": {"cell": {"a": 2.997, "b": 10.918, "c": 4.344}, "sites": [["Cu", "4d", 0, 0.28, 0], ["Ge", "2a", 0, 0, 0.032], ["O", "2b", 0, 0.5, 0.3044], ["O", "4d", 0, 0.1342, 0.254]], "relaxed_in": "r²SCAN", "starting_structure": "a calculated one from the Open Quantum Materials Database"}, "ground_state": {"method": "r²SCAN", "program": "our DFT code", "energy_above_hull_meV_per_atom": 200, "magnetic_order": "none"}, "notes_on_the_results": {"notes": ["For the interpolation, each force constant is shared among its pair's periodic images, with weights that fall as the seventh power of their distance, and the shares are then adjusted to meet Born and Huang's conditions of rotational invariance and zero stress. That leaves the modes at the superlattice's own wavevectors as they were calculated.", "The imaginary modes weren't calculated again with more k-points, although too few can make one where the bands are steep.", "There are imaginary modes at 12 of the 12 wavevectors that were calculated. The lowest calculated mode is 100i cm⁻¹ at Γ. It has 48% of its kinetic energy on Cu, 27% on Ge and 25% on O, and moves the atoms mostly along a. O moves furthest. So the crystal, as calculated, would distort at 0 K, unless zero-point motion prevents it. Heat can make such a structure stable, which harmonic phonons can't show.", "The sums over the modes don't count as values, since they need every mode to be real. With every imaginary mode, which is 10.7% of all, taken as a real one of the same size, the sums over the zone give a mean frequency of 304 cm⁻¹, a zero-point energy of 56.5 meV per atom, and at 298 K an entropy of 28.1 and a heat capacity of 20.0 J/(K·mol of atoms). The lowest gap in the spectrum runs from 446 to 542 cm⁻¹.", "It's calculated as a metal, without LO–TO splitting, so if the real crystal has a gap, the top of each band of modes may be too low.", "The dispersion's lines are in the reciprocal axes of the conventional cell, and run from Γ up to the wave that doubles the primitive cell. A point with * is interpolated, which is least sure for the lowest branches, and can make a real mode imaginary, or an imaginary one real.", "The remaining notes are on the crystal's structure and ground state.", "Another structure of this formula, one built by analogy in space group P2_12_12_1, lies 30 meV per atom below the crystal."]}, "run_times": {"this_property": ["Our DFT code, r²SCAN single point (6 atoms, 1,536 k-points): 32 s on 4 vCPUs (Intel Xeon).", "Our DFT code, r²SCAN single point, 109 runs: from 13 s (6 atoms, 1,536 k-points) to 3.6 min (24 atoms, 384 k-points) on 16 vCPUs, summing to 89 min.", "phonopy, phonon spectrum and thermal properties from given force constants (6 atoms): 2 s on 4 vCPUs (AMD EPYC).", "phonopy, phonon spectrum and thermal properties from given force constants (6 atoms): 5 s on 1 vCPU (Intel Xeon).", "phonopy, phonon density of states from given force constants (6 atoms): 2 s on 1 vCPU (Intel Xeon).", "phonopy, phonon dispersion from given force constants (6 atoms): 1 s on 1 vCPU (Intel Xeon).", "Together these used 24 vCPU-hours."]}}